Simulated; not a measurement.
{"formula": "LiCdP", "space_group": "F-43m", "property": "relaxed structure and ground state", "method": {"name": "revPBE", "program": "dft", "in_general": "The crystal is relaxed with density functional theory in a plane-wave PAW code, using revPBE, a GGA functional, with spin. DFT starts from a learned potential's guess (PET-MAD or PET-OMat) where that lies near the starting structure, and from the starting structure too where the guess goes far. A few collinear magnetic orders are tried wherever a moment survives, and the relaxation keeps the starting symmetry unless such an order lowers it. All this is at 0 K, for perfectly ordered crystals, without zero-point energy, spin–orbit coupling, a Hubbard U or long-range dispersion forces."}, "structure": {"cell": {"a": 6.182}, "sites": [["Li", "4a", 0, 0, 0], ["Cd", "4b", 0.5, 0.5, 0.5], ["P", "4c", 0.25, 0.25, 0.25]], "relaxed_in": "revPBE", "starting_structure": "a calculated one from the Open Quantum Materials Database", "before_relaxation": {"space_group": "F-43m", "cell": {"a": 6.094}, "sites": [["Li", "4a", 0, 0, 0], ["Cd", "4b", 0.5, 0.5, 0.5], ["P", "4c", 0.25, 0.25, 0.25]]}}, "values": {"volume_Å3_per_atom": 19.69, "density_g_per_cm3": 4.23, "formation_energy_eV_per_atom": -0.473, "band_gap_eV": 0.59, "least_direct_gap_eV": 0.59, "magnetic_order": "none"}, "notes_on_the_results": {"notes": ["Relaxed LiCdP: space group F-43m, 3 atoms in the primitive cell, 19.69 Å³ per atom, 4.23 g/cm³", "Neighbours: Li has 4 P at 2.68 Å and 6 Cd at 3.09 Å [LiP₄ tetrahedron]. Cd has 4 P at 2.68 Å and 6 Li at 3.09 Å [CdP₄ tetrahedron]. P has 4 Cd at 2.68 Å and 4 Li at 2.68 Å [PCd₄Li₄ cube].", "Formation energy: −0.473 eV per atom, from bcc Li (space group Im-3m), hcp Cd (space group P6_3/mmc) and black P (space group Cmce; measured enthalpies usually start from red P or else from white P, which lies higher).", "Magnetism: no moments survive from a start with parallel spins.", "Band gap (revPBE): 0.59 eV, direct, at Γ."]}, "run_times": {"this_calculation": ["The learned potential PET-MAD, first guess at the structure, which DFT may not use (3 atoms): 7 s on 4 vCPUs (AMD EPYC).", "revPBE single point, 3 runs (3 atoms): from 3 s (6×6×6 k-mesh, spin-polarised) to 3 s (9×9×9 k-mesh) on 4 vCPUs (AMD EPYC), summing to 9 s.", "revPBE relaxation (3 atoms, 7×7×7 k-mesh, 5 steps): 5 s on 4 vCPUs (AMD EPYC).", "revPBE single point with band energies, 2 runs (3 atoms, 7×7×7 k-mesh): 4 s (bands at 72 k-points) and 4 s (bands at 2 k-points) on 4 vCPUs (AMD EPYC).", "Together these used 1.9 vCPU-minutes."]}}